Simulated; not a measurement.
{"formula": "Tl2HfSe3", "space_group": "P2_1/m", "property": "point defect", "of": {"defect": "Tl on Se's site", "site": ["Se", "2e", 0.4526, 0.25, 0.2891]}, "method": {"name": "r²SCAN+rVV10 supercell at one k-point, searched from several starting structures in PBEsol, corrected for its size, and set against HSE06's band edges", "program": "VASP 6.6.1, with our DFT code for the band edges and the permittivity, and pydefect 0.10.1 for the correction"}, "notes": ["Charges from +3 to −3 were calculated, in a supercell of 48 atoms whose images lie 11.3 Å apart. There, at one mean-value k-point, away from Γ, VASP relaxed 26 defect structures with PBEsol, and then, with r²SCAN+rVV10, the best at each charge that the defect held. A relaxation stops, often at its first step in the second functional, once it is predicted to gain under 4 meV more in the first or 8 meV in the second, and that gain is counted. One that runs out of steps may have up to 50 meV left. The size correction (after Kumagai and Oba) uses a static permittivity of 21 to 29 by axis. Of three sites it is on the one that is lowest at a charge of −3, by 0.16 and 0.24 eV in PBEsol. Its other charges were started only there, and on another site its levels may differ.", "The remaining notes are on the crystal's structure and ground state.", "Without spin–orbit coupling, a narrow gap in r²SCAN+rVV10 of a compound of Sb, Te, Hg or Tl can be too wide as well as too narrow.", "With spin–orbit coupling a gap in r²SCAN+rVV10 is usually too narrow, so it needn't be nearer the real one than the gap without."], "caution": "Some of these results are doubtful; see the notes after them.", "structure": {"cell": {"a": 8.146, "b": 3.882, "c": 10.623, "beta": 97.39}, "sites": [["Tl", "2e", 0.0639, 0.25, 0.1587], ["Tl", "2e", 0.7504, 0.25, 0.5038], ["Hf", "2e", 0.4101, 0.25, 0.8345], ["Se", "2e", 0.1307, 0.25, 0.69], ["Se", "2e", 0.4526, 0.25, 0.2891], ["Se", "2e", 0.6913, 0.25, 0.0139]], "relaxed_in": "r²SCAN+rVV10", "starting_structure": "a measured one from the Crystallography Open Database"}, "values": {"host_band_gap_eV": 1.02, "stable_charges": [3, 2, 1, -1, -2, -3], "further_charges_may_be_stable": true, "transition_levels": [{"charges": "+3/+2", "above_valence_band_eV": 0.16, "below_conduction_band_eV": 0.86}, {"charges": "+2/+1", "above_valence_band_eV": 0.45, "below_conduction_band_eV": 0.58}, {"charges": "+1/-1", "above_valence_band_eV": 0.68, "below_conduction_band_eV": 0.35}, {"charges": "-1/-2", "above_valence_band_eV": null, "below_conduction_band_eV": null}, {"charges": "-2/-3", "above_valence_band_eV": null, "below_conduction_band_eV": null}], "formation_energy_with_fermi_level_at_valence_band_top_eV": {"+3": 1.06, "+2": 1.23, "+1": 1.67, "0": 2.37, "-1": 3.02, "-2": null, "-3": null}, "formation_energy_with_fermi_level_in_mid_gap_eV": 2.19, "growth_for_these_energies": {"favours_the_defect": "most", "chemical_potentials_from_elements_at_0_K_eV": {"Tl": 0.0, "Se": -1.53}, "in_equilibrium_with": ["elemental Tl", "solid HfSe₂ from the Materials Project"]}, "opposite_growth": {"chemical_potentials_from_elements_at_0_K_eV": {"Tl": -0.74, "Se": 0.0}, "in_equilibrium_with": ["solid HfSe₃ from the Materials Project", "solid TlSe from the Materials Project"], "adds_to_formation_energy_eV": 2.26}, "unpaired_electrons": {"+3": 0, "+2": 1, "+1": null, "-1": null, "-2": 1, "-3": 0}, "capture_of_a_carrier": {"charge_before": 2, "captures": "electron", "zero_phonon_line_eV": 0.58, "relaxation_energy_eV": 0.25, "mean_phonon_energy_meV": 12, "huang_rhys_factor": 20.9, "classical_barrier_to_nonradiative_capture_eV": 0.11, "emission_peak_if_radiative_eV": 0.33, "emission_width_at_300_K_eV": 0.27}}, "ground_state": {"method": "r²SCAN+rVV10", "program": "our DFT code", "energy_above_hull_meV_per_atom": 0, "magnetic_order": "none"}, "notes_on_the_results": {"notes": ["Aligned by the mean electrostatic potential, HSE06's valence-band top lies 0.08 eV below r²SCAN+rVV10's, and its conduction-band bottom 0.20 eV above r²SCAN+rVV10's, whose gap is 0.75 eV with the supercell's settings. These values leave out spin–orbit coupling, which narrows the ground state's gap by 0.13 eV. Unless it is said below, a deep level stays put while those edges move, so its depth changes by that edge's shift.", "The level (+1/−1) takes more than one electron at once, but there the charge 0 lies 0.02 eV higher, so near that a negative U isn't shown. It isn't clear whether one of its orbitals shifts with a band edge from r²SCAN to HSE06, which leaves its level (−1/−2) unsettled.", "At a charge of −3, it has 2 Hf at 2.86 Å and 4 Tl at 3.05 to 3.07 Å, where Se had 2 Hf at 2.67 Å and 1 Tl at 3.11 Å, and lies 0.3 Å off the site. At a charge of −2, with one unpaired electron and 58% of the atoms' spin on two Tl and two Hf, it has 2 Hf at 2.93 Å and 4 Tl at 3.07 to 3.13 Å, where Se had 2 Hf at 2.67 Å and 1 Tl at 3.11 Å, and lies 0.3 Å off the site. At a charge of −1, with two unpaired electrons and 43% of the atoms' spin on one Tl and two Hf, it has 2 Hf at 2.99 Å and 4 Tl at 3.14 to 3.19 Å, where Se had 2 Hf at 2.67 Å and 2 Tl at 3.11 to 3.29 Å, and lies 0.3 Å off the site. At a charge of +1, with two unpaired electrons and 56% of the atoms' spin on one Tl and two Hf, it has 2 Hf at 3.11 Å and 4 Tl at 3.27 to 3.45 Å, where Se had 2 Hf at 2.67 Å and 4 Tl at 3.11 to 3.50 Å. At a charge of +2, with one unpaired electron and 83% of the atoms' spin on four Hf and one Tl, it has 2 Hf at 3.10 Å, 4 Tl at 3.27 to 3.52 Å and 1 Se at 3.70 Å, where Se had 2 Hf at 2.67 Å, 4 Tl at 3.11 to 3.50 Å and 1 Se at 3.71 Å.", "At a charge of +2 the defect can capture an electron from the conduction-band bottom, which frees 0.58 eV. The atoms then move, by 5.5 amu^½ Å in mass-weighted distance, and give 0.25 eV to phonons, so the emission peaks at 0.33 eV. Of that relaxation, 0.09 eV is the correction for the cell's size, mostly for the ions' polarisation beyond it. The motion and its forces are only those within the cell. By the forces that set off that motion, the phonons' mean energy is 12 meV, and so the Huang–Rhys factor is 21. That makes the band 0.13 eV wide at half its height in the cold, and 0.27 eV at 300 K. The two states' parabolas cross 0.11 eV up, which is the classical barrier to capture without light. Any error in HSE06's gap passes into these energies. Stiff modes rule the phonons' mean energy, so the Huang–Rhys factor is a lower bound. In our tests in GaN, this method's emission peaks were 0.15 to 0.9 eV too low.", "The spin isn't settled, since with no unpaired electrons the charge of +1 lies only about 0.01 eV higher than with two; and with no unpaired electrons the charge of −1 lies only about 0.13 eV higher than with two. That near the valence-band top, and at so high a charge, (+3/+2) may not lie in the gap at all, given the error of the correction for the cell's size.", "A separate search, for the crystal's doping limits, found this defect lower, with a formation energy at the valence-band top of 2.74 eV at a charge of −1, though perhaps on another site. So a stable charge or a level may be missing or wrong here.", "These numbers aren't settled, and are only for information. With the Fermi level at the valence-band top, the formation energy came out at 3.93 eV at a charge of −2 and 4.88 eV at −3. Counted from the valence-band top, the runs put the level (−1/−2) at 0.90 eV and the level (−2/−3) at 0.95 eV.", "Its structure at a charge of +3 isn't described here, and may differ by bonds that are broken or made. No charge more positive than +3 was calculated, though it may reach one, so a level may be missing, and the formation energy too high. Each charge's spin was chosen at a k-point that splits degenerate levels, and in PBEsol unless another came close there, so a higher one may be the true one. Only the nearest neighbours are listed, so longer bonds may be left out."], "on_the_method": {"known_error": "This sort of defect wasn't checked systematically, but donors' levels deeper than 0.1 eV were 0.4 eV from measured ones on average, and anion vacancies' 0.6 eV; formation energies were 0.5 eV off for Schottky and Frenkel pairs, nearly all in halides, and a like calculation of neutral oxygen vacancies was 0.8 eV off."}}, "run_times": {"this_property": ["Our DFT code, r²SCAN single point, 2 runs (12 atoms): 16 s (30 k-points) and 35 s (120 k-points) on 4 vCPUs (AMD EPYC).", "Our DFT code, r²SCAN single point with band energies (12 atoms, 72 k-points, bands at 137 k-points): 18 s on 16 vCPUs (AMD EPYC).", "Our DFT code, r²SCAN single point with band energies (12 atoms, 72 k-points, bands at 28 k-points): 30 s on 4 vCPUs (AMD EPYC).", "Our DFT code, HSE06 single point with band energies (12 atoms, 48 k-points, bands at 1 k-point): 3.3 min on 16 vCPUs (AMD EPYC).", "Our DFT code, r²SCAN single point with band energies (12 atoms, 70 k-points, bands at 4 k-points): 19 s on 4 vCPUs (AMD EPYC).", "Our DFT code, r²SCAN DFPT Γ-point phonons, permittivity and Born charges with their ground state (12 atoms, 72 k-points, 270-point k-mesh for the density and further k-points of its own for the field's response): 11 s on one H100 GPU.", "pydefect, finite-size charge corrections, 32 runs: 2 to 3 s each on 4 vCPUs, summing to 69 s.", "Its runs, timed or not, include those on the perfect crystal, and any on an element, but not those behind its hull of competing phases."]}}